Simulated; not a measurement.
{"formula": "AgWSbO6", "space_group": "P-31c", "property": "band gap under pressure", "method": {"name": "r²SCAN, from cells of slightly less and more volume with the shape and atoms relaxed, at 0 K", "program": "dft", "known_error": "In our tests of r²SCAN on nine mostly stiff crystals without moments, the gap's dE/d ln V was on average 1.0 eV from the measured one and its dE/dP 7 meV per GPa, though a soft crystal's error per GPa can be many times that."}, "notes": ["The slopes leave out spin–orbit coupling, which can change them.", "The remaining notes are on the crystal's structure and ground state.", "r²SCAN puts Cu's and Ag's filled d levels too high, so such a compound's gap is typically 0.8 to 1.5 eV too narrow, and can close."], "structure": {"cell": {"a": 5.274, "c": 10.08}, "sites": [["Ag", "2b", 0, 0, 0], ["W", "2c", "1/3", "2/3", 0.25], ["Sb", "2d", "2/3", "1/3", 0.25], ["O", "12i", 0.0087, 0.3894, 0.1432]], "relaxed_in": "r²SCAN", "starting_structure": "a calculated one from the Alexandria database"}, "values": {"gap_slope_with_pressure_meV_per_GPa": -73.7, "gap_slope_with_log_volume_eV": 4.23, "least_direct_gap_slope_with_log_volume_eV": 3.66, "hydrostatic_bulk_modulus_GPa": 57.3}, "ground_state": {"method": "r²SCAN", "program": "dft", "energy_above_hull_meV_per_atom": 109, "band_gap_eV": 0.82, "band_gap_with_spin_orbit_eV": 0.78, "magnetic_order": "none"}, "notes_on_the_results": {"notes": ["With 2% less and more volume (steps of 0.02 in ln V), and the shape and atoms relaxed, the pressure changes by +1.23 and −1.06 GPa, which is a bulk modulus of 57.3 GPa. Each 1% of volume changes a by 0.08% and c by 0.85%.", "The r²SCAN gap changes by −82 meV when squeezed and by +87 meV when stretched, so dE/d ln V is 4.23 eV and dE/dP is −73.7 meV per GPa.", "The least direct gap changes by −70 meV when squeezed and by +76 meV when stretched, so its dE/d ln V is 3.66 eV and its dE/dP is −63.8 meV per GPa."]}, "run_times": {"this_property": ["r²SCAN relaxation in a fixed cell, 5 runs (18 atoms, 196 k-points): from 7 s (1 step) to 11 s (4 steps) on 16 vCPUs (AMD EPYC), summing to 43 s.", "r²SCAN single point with band energies (18 atoms, 144 k-points, bands at 31 k-points): 8 s on 16 vCPUs (AMD EPYC).", "r²SCAN single point with band energies, 2 runs (18 atoms, 108 k-points, bands at 31 k-points): 10 to 13 s each on 4 vCPUs (AMD EPYC).", "Together these used 15 vCPU-minutes."]}}